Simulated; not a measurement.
{"formula": "BiScOsO6", "space_group": "P-31c", "property": "orbital make-up of the electronic states", "method": {"name": "r²SCAN, with Löwdin's projections of the states", "program": "our DFT code", "known_error": "In our tests on 61 crystals, our DFT code and VASP agreed within 0.05 eV on a centre and 1 point on a share nine times in ten, but another choice of orbitals often changes a share by 10 to 60% of itself, and typically moves a centre by 0.1 eV, or by 0.3 for an early metal's d and 0.7 for a metal's p."}, "notes": ["Our DFT code projects the states on free atoms' orbitals, made orthogonal by Löwdin's method, and our own script averages over energy, so counts and shares are approximate.", "A shell's centre is the mean energy of the middle 80% of its filled states, over all its element's atoms, and its marks are the means around their 10% and 90% points. Its count includes its share of the bonds, so a formally empty shell has one too.", "What a shell has below the lowest energy that is counted, as in the 2s bands of N, O and F, is left out, so its count can be short.", "Energies are from the Fermi level, and states are counted down to −12 eV, or −17 for Bi 6s. A shell may have gaps between its marks, so its centre is a mean and needn't be a level. Weight in a distant band can pull a mark far out, and the centre too.", "Densities of states are of both spins, and are converged to about 5%, except beside narrow peaks and in dips. Those at the Fermi level are averaged over about 0.1 eV, so beside a steep edge they take in its tail.", "The rest of the states lies in shells that aren't named, such as most elements' outer s, or in no orbital, as between the atoms. Most metals' empty p shells aren't projected on, so their neighbours' counts and shares take in part of that weight.", "The d shell of Sc is wide enough to take in part of the neighbours' states, so its weight in the filled states and at the Fermi level can be too high.", "These states are calculated without spin–orbit coupling, which would split Bi 6p and Os 5d.", "The remaining notes are on the crystal's structure and ground state.", "Without a U, r²SCAN can turn an insulating oxide or halide with moments into a metal.", "The magnetic orders were compared without spin–orbit coupling, which is strong on Os, and can change which is lowest.", "r²SCAN can give a metal moments that are too large, or that the real one lacks, and can choose the wrong order."], "caution": "The crystal's structure or ground state is in some doubt; see the notes after the results.", "values": {"filled_shells": {"Bi 6s": {"electrons_per_atom": 1.8, "centre_eV": -9.05, "lower_mark_eV": -10.8, "upper_mark_eV": -1.7}, "Bi 6p": {"electrons_per_atom": 1.2, "centre_eV": -5.12, "lower_mark_eV": -7.1, "upper_mark_eV": -2.2}, "Sc 3d": {"electrons_per_atom": 1.2, "centre_eV": -4.18, "lower_mark_eV": -6.6, "upper_mark_eV": -2.1}, "Os 5d": {"electrons_per_atom": 5.1, "centre_eV": -5.27, "lower_mark_eV": -7.1, "upper_mark_eV": -0.4}, "O 2p": {"electrons_per_atom": 4.9, "centre_eV": -3.86, "lower_mark_eV": -6.7, "upper_mark_eV": -1.9}}, "states_at_the_fermi_level_per_eV_per_atom": 0.39, "mean_states_per_eV_per_atom_in_ranges_from_the_fermi_level": {"−1.5 to 0 eV": 0.21, "−0.3 to 0 eV": 0.38, "0 to 0.3 eV": 0.28, "0 to 1.5 eV": 0.28}, "shares_at_the_fermi_level_percent": {"O 2p": 51, "Os 5d": 42, "Sc 3d": 2, "Bi 6p": 1, "Bi 6s": 1, "the rest": 3}, "states_at_the_fermi_level_per_eV_per_atom_of_its_element": {"Bi 6s": 0.047, "Bi 6p": 0.049, "Sc 3d": 0.056, "Os 5d": 1.49, "O 2p": 0.3}}, "structure": {"cell": {"a": 5.288, "c": 9.726}, "sites": [["Bi", "2b", 0, 0, 0], ["Sc", "2c", "1/3", "2/3", 0.25], ["Os", "2d", "2/3", "1/3", 0.25], ["O", "12i", 0.0235, 0.3743, 0.639]], "relaxed_in": "r²SCAN", "starting_structure": "a calculated one from the Alexandria database"}, "ground_state": {"method": "r²SCAN", "program": "our DFT code", "energy_above_hull_meV_per_atom": 46, "magnetic_order": "ferromagnetic"}, "notes_on_the_results": {"notes": ["Within 1.5 eV of the Fermi level the density of states, per eV and atom and averaged over about 0.1 eV, is highest (0.50) at +1.25 eV. It stays above half of that from +0.78 to +1.48 eV. Within 1.5 eV of the Fermi level it is lowest (0.061) at −1.00 eV.", "The remaining notes are on the crystal's structure and ground state.", "The Os ions lie on a symmetry axis and, by a rough count from the net moment, may have their d level partly filled. Uniform strains that split it led to no clearly lower state, but no run started from a Jahn–Teller distortion that alternates from ion to ion. So r²SCAN could have missed a gap that needs such a distortion, or an order of the orbitals or charges."]}, "run_times": {"this_property": ["Our DFT code, r²SCAN single point with density of states (18 atoms, 256 k-points, 1,372-point k-mesh for the density of states, spin-polarised): 75 s on 16 vCPUs (Intel Xeon)."]}}